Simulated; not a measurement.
{"formula": "Co2Pt9Cu", "space_group": "P4/mmm", "property": "magnetocrystalline anisotropy and orbital moments", "method": {"name": "r²SCAN with spin–orbit coupling, in the projected form, by second variation, summed by tetrahedra", "program": "dft", "known_error": "On 20 ferromagnetic metals in our tests, given their measured structures and orders, it had the measured easy direction for 16 and the anisotropy constant within a factor of two for 10, but another order can reverse its sign. r²SCAN has no unique form for spins that can tilt. On 60 random magnets with small cells, in the DFT code but with smearing, older PAW data and coarser k-meshes, the spin–orbit part in its multicollinear form, which we trust less, differed from the projected form's by a median of 21%, and had the other sign for 6. In the projected form, second variation came within 10% of self-consistent runs for 56 of the 58 of those that had both."}, "notes": ["The anisotropy is for 0 K, and includes the dipolar energy. We haven't tested the orbital moments against measurements.", "An element's sites are numbered as they come in the structure.", "The remaining notes are on the crystal's structure and ground state.", "r²SCAN puts the magnetic metals Cr, Fe and Co too low in energy beside many of their compounds, so one that has been made can seem unstable, most of all where that element is among its competing phases.", "r²SCAN can give a metal moments that are too large, or that the real one lacks, and can choose the wrong order."], "caution": "Some of these results are doubtful; see the notes after them.", "values": {"anisotropy_constant_MJ_per_m3": 0.19, "anisotropy_energy_meV_per_magnetic_atom": 0.1, "easy_axis": "b", "hard_axis": "a", "direction_is_clear_of_the_k_point_error": true, "orbital_moments_μB": {"spins along b": {"Co": 0.036, "Pt2": 0.018, "Pt4": 0.019}, "spins along c": {"Co": 0.048, "Pt2": 0.001, "Pt4": 0.002}}}, "structure": {"cell": {"a": 3.866, "c": 11.617}, "sites": [["Co", "2g", 0, 0, 0.3317], ["Pt", "1c", 0.5, 0.5, 0], ["Pt", "2e", 0, 0.5, 0.5], ["Pt", "2h", 0.5, 0.5, 0.3336], ["Pt", "4i", 0, 0.5, 0.167], ["Cu", "1a", 0, 0, 0]], "relaxed_in": "r²SCAN", "starting_structure": "a calculated one from the Alexandria database"}, "ground_state": {"method": "r²SCAN", "program": "dft", "energy_above_hull_meV_per_atom": 1, "magnetic_order": "antiferromagnetic"}, "notes_on_the_results": {"notes": ["In the calculated order, spins are opposed in half of the Co–Co pairs at 3.87 Å and in none at 3.91 Å. The real crystal's pattern can be another.", "Spin–orbit coupling is added to the collinear state by second variation. In r²SCAN the spin moments within atomic spheres are Co ±2.33; Pt2 ±0.07 and 0.00; Pt4 ±0.05 and 0.00 μB.", "The easiest direction is b. Spins along c cost 0.103 meV per magnetic atom more, and along a, the hardest, 0.541. The barrier between the first two is K = 0.191 MJ/m³, to within about 0.044 from the k-points and how they are summed. The order has less symmetry than the crystal, and this is for the domain whose spins are reversed by the shortest step along b and kept by that along a.", "In meV per magnetic atom, the energy along c less that along b is made of +0.150 from spin–orbit coupling in second variation with smearing, −0.018 from removing the smearing and −0.028 from the dipolar fields between the atoms (without a sample's shape). Half the change in each element's spin–orbit energy is Co −0.591, Pt +0.657, Cu +0.005. That splits what two elements cause together equally between them, and would add up to the first part if second order were exact.", "Orbital moments are means over a site's atoms, projected on orthogonalised (Löwdin) atomic orbitals, in second variation, and positive where parallel to the atom's spin.", "The elements' parts nearly cancel, so second variation may be far off a self-consistent result.", "The dipolar part is summed over the spin density of the run without spin–orbit coupling. It leaves out each atom's field on itself, taking an atom to be all the points that lie nearest to it.", "In its projected form, r²SCAN sees the spin density only along the direction that is being tested, so a tilt of the spins away from that direction has no exchange field.", "The finest k-mesh has 4,860 points. The directions' energies are summed on it by tetrahedra, which have no smearing but converge more slowly with the k-mesh. The density, the spin and orbital moments and the elements' shares have a Gaussian smearing of 0.1 eV. The PAW data and the cutoff, of 627 eV, are the defaults of the DFT code."]}, "run_times": {"this_property": ["r²SCAN single point (24 atoms, 180 k-points, spin-polarised): 2.3 min on 16 vCPUs (Intel Xeon).", "NumPy and SciPy, dipolar sum over the spin density: 24 s on 16 vCPUs (Intel Xeon).", "r²SCAN single point with force-theorem magnetic anisotropy, continued from the converged state, 2 runs (24 atoms, 180 k-points, spin-polarised): 26 min (1,440-point k-mesh for the non-self-consistent bands) and 60 min (4,860-point k-mesh for the non-self-consistent bands) on 16 vCPUs (Intel Xeon).", "Together these used 24 vCPU-hours."]}}